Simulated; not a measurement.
{"material": "amorphous Ti₅₀Al₃₀Hf₂₀ oxide", "nominal_atomic_percent": {"Al": 10.53, "Hf": 7.02, "O": 64.91, "Ti": 17.54}, "how_its_cells_were_made": "The learned potential PET-MAD-S 1.6 cooled 6 melts of about 98 atoms (starting temperature 3400 to 3800 K) at 74 to 84 K/ps, with its pressure corrected to DFT's, to 45% of their starting temperature, and then to 300 K in a few ps. VASP, in r²SCAN+rVV10 without spin, then relaxed each glass's atoms and volume at 0 K. Springs kept the hot anions from pairing. So fast a quench leaves more disorder than a real glass has, and the composition may really crystallise or unmix.", "cell": "Number 3 of 6. One cell's values scatter about the glass's.", "atoms_in_the_cell": {"Al": 10, "Hf": 7, "O": 63, "Ti": 17}, "structure": {"method": "A learned potential's quench, last relaxed in r²SCAN+rVV10 by our DFT code.", "cubic_cell_side_angstrom": 10.273, "positions_angstrom": {"Al": [[0.64, 2.12, 4.32], [0.32, 10.18, 6.81], [2.81, 7.75, 1.78], [4.51, 5.39, 6.88], [4.36, 7.54, 8.94], [7.39, 0.14, 2.27], [2.27, 4.43, 4.2], [1.67, 9.77, 4.03], [10.14, 6.59, 0.78], [0.28, 6.81, 3.46]], "Hf": [[9.67, 6.9, 7.94], [7.26, 9.6, 7.88], [2.22, 7.16, 6.08], [4.93, 5.19, 2.07], [7.42, 6.27, 5.62], [7.49, 1.14, 5.07], [6.95, 5.23, 9.01]], "O": [[5.9, 6.08, 4.24], [3.21, 4.93, 0.97], [0.06, 2.99, 7.42], [6.59, 1.18, 0.9], [3.88, 0.75, 6.95], [8.73, 3.32, 1.89], [1.23, 7.06, 1.88], [6.21, 5.71, 7.18], [8.79, 10.17, 6.37], [0.88, 0.57, 5.31], [1.0, 3.63, 3.07], [5.49, 4.64, 0.09], [9.06, 8.02, 1.31], [5.38, 2.35, 5.19], [8.08, 4.53, 4.73], [8.44, 10.08, 3.79], [0.36, 7.86, 9.5], [8.62, 5.18, 7.24], [5.33, 8.74, 7.97], [0.34, 8.38, 6.72], [3.03, 4.98, 6.0], [8.82, 0.5, 1.27], [3.18, 7.85, 0.04], [2.66, 9.34, 2.52], [6.17, 1.04, 8.71], [3.84, 5.86, 8.51], [6.21, 3.68, 2.69], [7.51, 3.36, 9.29], [2.22, 3.45, 8.59], [4.1, 1.46, 1.99], [4.92, 9.18, 4.51], [8.82, 0.45, 8.9], [9.75, 2.52, 10.04], [2.64, 8.98, 5.32], [3.81, 4.0, 3.43], [0.99, 5.83, 7.26], [3.37, 0.06, 10.14], [2.83, 8.39, 7.9], [6.22, 0.1, 6.28], [4.24, 2.52, 9.78], [0.46, 4.98, 0.26], [0.33, 8.58, 3.87], [9.35, 6.82, 4.95], [7.42, 2.5, 6.73], [9.22, 2.32, 4.87], [1.19, 0.43, 8.25], [6.95, 5.99, 1.83], [7.27, 8.12, 4.74], [4.77, 3.63, 7.5], [6.53, 8.8, 2.08], [5.88, 7.01, 9.84], [1.67, 6.13, 4.33], [1.38, 1.07, 3.06], [1.7, 2.32, 0.61], [4.2, 7.15, 6.2], [8.03, 7.78, 7.21], [0.97, 10.0, 0.47], [7.62, 8.9, 9.79], [1.59, 3.21, 5.36], [4.28, 7.08, 2.49], [9.47, 5.76, 2.45], [6.46, 1.15, 3.36], [8.52, 6.3, 9.73]], "Ti": [[3.77, 4.35, 9.69], [4.37, 9.31, 6.34], [7.21, 7.58, 0.75], [8.8, 3.5, 6.33], [2.06, 9.11, 9.41], [9.44, 9.5, 0.21], [1.63, 4.1, 7.02], [9.07, 8.73, 4.97], [4.95, 1.08, 10.27], [5.7, 7.9, 3.63], [2.41, 0.76, 1.55], [0.29, 3.59, 1.33], [7.94, 1.78, 9.96], [7.99, 4.65, 2.81], [0.93, 2.1, 9.1], [5.05, 2.46, 3.4], [5.26, 1.95, 7.08]]}}, "density": {"method": "The volume that VASP's r²SCAN+rVV10 gave after the learned potential's quench.", "known_error": "It was 4% from the measured density (root mean square) in 45 oxide glasses and dense films.", "g_per_cm3": 5.12}, "thermal_conductivity": {"method": "Calculated by the harmonic theory of Allen and Feldman, in r²SCAN+rVV10 without spin, by our plane-wave PAW DFT code. That relaxed the cell's atoms again at its volume, to 0.003 eV/Å, and found its force constants by perturbation theory, at 500 eV and Γ. They were interpolated to 4×4×4 wavevectors, with the long-ranged forces of the Born charges. A mode's diffusivity sums its couplings to the others by the heat flux, and we gave that sum's delta function a Gaussian's standard deviation of 1.3 meV, which is four spacings of the lower half of the modes. The modes have Bose–Einstein statistics, and the structure is frozen at every temperature. Anharmonicity, the long free paths of sound waves, any electrons' heat and a film's interfaces are left out.", "known_error": "It usually reads low, and it failed its check on films. For about 55 bulk oxide glasses at room temperature, it gave a median 0.8 of the measured value, and 0.65 to 1.1 for eight in ten. About a quarter of those were measured as diffusivities, which we multiplied by our own heat capacities. For 19 oxide and nitride films the median was 0.8 too, but that range was 0.5 to 1.6, and it predicted the changes between one laboratory's films no better than assuming none. In–Zn and In–Ga–Zn oxides read 0.45 to 0.75, and no oxide of Hf or Zr could be checked. Other temperatures are nearly unchecked, and the cold values can be much lower still, as Si₃N₄'s was at 100 K.", "at_300_k_w_per_m_k": 1.15, "along_x_y_and_z_at_300_k_w_per_m_k": [1.12, 1.13, 1.19], "by_temperature_w_per_m_k": {"100 K": 0.474, "150 K": 0.722, "200 K": 0.91, "250 K": 1.05, "300 K": 1.15, "400 K": 1.28, "500 K": 1.35, "600 K": 1.39}}, "dielectric_response": {"method": "Perturbation theory in r²SCAN+rVV10 by our DFT code, on a shifted 2×2×2 mesh, with the ions' part from the harmonic modes at Γ. One soft mode can dominate that part in a cell.", "known_error": "These weren't themselves checked against measurements. In 356 oxide cells both constants were a median 2% above those of a method in VASP, whose static constant erred by about 25% against measured oxides. That one was 1.6 to 1.8 times too high for five of nine films with much La or Zr, and only 0.4 to 0.6 of the four highest measured constants, those of Nb₂O₅, SrTa₂O₆, LaLuO₃ and a bismuth borate.", "electronic_dielectric_constant": 4.56, "static_dielectric_constant": 22.7, "mean_born_charges_e": {"Al": 3.23, "Hf": 4.88, "O": -2.37, "Ti": 4.88}}, "run_times": ["r²SCAN+rVV10 relaxation, perturbation theory with a field and Allen–Feldman sums in our DFT code (97 atoms): 554 s on 16 vCPUs (AMD EPYC)."]}